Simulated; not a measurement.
{"formula": "Pd2Al", "space_group": "Pnma", "property": "relaxed structure and ground state", "method": {"name": "revPBE+D3", "program": "dft", "in_general": "The crystal is relaxed with density functional theory in a plane-wave PAW code, using revPBE+D3, with spin. That is revPBE, a GGA functional, with the D3(BJ) correction for dispersion forces. DFT starts from a learned potential's guess (PET-MAD or PET-OMat) where that lies near the starting structure, and from the starting structure too where the guess goes far. A few collinear magnetic orders are tried wherever a moment survives, and the relaxation keeps the starting symmetry unless such an order lowers it. All this is at 0 K, for perfectly ordered crystals, without zero-point energy, spin–orbit coupling or a Hubbard U."}, "values": {"volume_Å3_per_atom": 13.86, "density_g_per_cm3": 9.57, "formation_energy_eV_per_atom": -0.849, "band_gap_eV": 0.0, "magnetic_order": "none"}, "structure": {"cell": {"a": 5.343, "b": 4.04, "c": 7.708}, "sites": [["Pd", "4c", 0.042, 0.25, 0.2134], ["Pd", "4c", 0.1665, 0.25, 0.5671], ["Al", "4c", 0.1925, 0.25, 0.896]], "relaxed_in": "revPBE+D3", "starting_structure": "a calculated one from the Materials Project", "before_relaxation": {"space_group": "Pnma", "cell": {"a": 5.42, "b": 4.072, "c": 7.813}, "sites": [["Pd", "4c", 0.0426, 0.25, 0.2118], ["Pd", "4c", 0.1658, 0.25, 0.5661], ["Al", "4c", 0.1946, 0.25, 0.8949]]}}, "notes_on_the_results": {"notes": ["Relaxed Pd₂Al: space group Pnma, 12 atoms in the primitive cell, 13.86 Å³ per atom, 9.57 g/cm³", "Neighbours: Pd1 has 5 Al (2 at 2.52, 1 at 2.57 and 2 at 2.84 Å) and 8 Pd at 2.73 to 2.95 Å. Pd2 has 5 Al at 2.53 to 2.83 Å and 8 Pd at 2.79 to 2.95 Å. Al has 10 Pd at 2.52 to 2.84 Å. The shortest Al–Al distance is 3.30 Å.", "Formation energy: −0.849 eV per atom, from fcc Pd (space group Fm-3m) and fcc Al (space group Fm-3m).", "Magnetism: no moments. No lower state came from starting with parallel spins.", "Band gap (revPBE+D3): none, so it is a metal. The density of states at the Fermi level, averaged over about 0.1 eV, is 0.38 per eV per atom."]}, "run_times": {"this_calculation": ["revPBE+D3 single point, 5 runs (12 atoms): from 10 s (210 k-points, spin-polarised, light settings) to 28 s (540 k-points) on 4 vCPUs (AMD EPYC), summing to 83 s.", "revPBE+D3 relaxation, 2 runs (12 atoms): 12 s (240 k-points, 6 steps) and 27 s (540 k-points, 4 steps) on 16 vCPUs.", "revPBE+D3 single point with band energies (12 atoms, 280 k-points, bands at 240 k-points): 7 s on 16 vCPUs (AMD EPYC).", "s-dftd3, D3 dispersion energies at several volumes (12 atoms): 1 s on 4 vCPUs (AMD EPYC).", "Together these used 18 vCPU-minutes."]}}